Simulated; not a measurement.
{"series": "A free film of a compound in the phase polar orthorhombic (Pca2₁) with (100) faces, 6 layers of cations thick, at its crystal's own lattice, with 1 × (H2O taken up) on each face of the cell", "what_changes": "the compound", "about": "These values are gathered from the members' own records, and the series may have further members that aren't given here. A pair of members is compared in the methods that have both. The methods disagree on it if two put it in opposite orders, each by more than any stated margin, and it's otherwise too close to tell if one is within that margin. Signs are counted likewise. A percentage is null where the mean size is within the margin. Agreement between methods doesn't show that they're right.", "quantities": [{"quantity": "the mean surface energy of its two faces, against free H2O at 0 K, in J/m²", "methods_and_checks": ["Single points, in VASP unless another code is named, on r²SCAN+rVV10 structures that the learned potential PET-MAD searched, at 0 K with static nuclei. One-shot HSE06 is HSE06's energy and levels on r²SCAN+rVV10's orbitals, without self-consistency. r²SCAN+rVV10's adsorption energies of water, with no vibrations, against 10 heats measured on oxides' powders: 39% off on average (our mark is 25%), and 10 are too large in size; the changes between them are 59% off (mark 50%), and 26 of 33 go the right way. This missed our marks. r²SCAN+rVV10's adsorption energies of water and ammonia, with no vibrations, against 6 from thermal desorption off single faces of TiO2 and MgO: 24% off on average (our mark is 25%), and 5 are too large in size; the changes between them are 40% off (mark 50%), and 6 of 6 go the right way. This met our marks. r²SCAN+rVV10's surface energies with water, against 7 measured on powders: 62% off on average (our mark is 25%), and 0 are too large in size; the changes between them are 92% off (mark 50%), and 13 of 17 go the right way. This missed our marks. A search with twice the effort, from another seed, found a lower form, by over 0.02 J/m², in 3 of 34 films with an ending or moved ions that keep their phase. The largest gain was 0.09 J/m², or 8% of their mean surface energy. The records give the forms so found, but a film with no such start may have missed as much."], "members": [{"member": "HfO2", "note": "The bare film that its change counts from is only metastable, 0.06 J/m² over one that has left the phase, in r²SCAN+rVV10.", "r²SCAN+rVV10": 0.597, "r²SCAN": 0.44, "PBEsol": 0.376, "LDA": 0.312, "one-shot HSE06": 0.423, "HSE06": 0.418}, {"member": "ZrO2", "note": "The bare film that its change counts from is only metastable, 0.03 J/m² over one that has left the phase, in r²SCAN+rVV10.", "r²SCAN+rVV10": 0.521, "r²SCAN": 0.378, "PBEsol": 0.325, "LDA": 0.272, "one-shot HSE06": 0.367, "HSE06": 0.364}, {"member": "Hf0.5Zr0.5O2", "note": "The bare film that its change counts from is only metastable, 0.04 J/m² over one that has left the phase, in r²SCAN+rVV10.", "r²SCAN+rVV10": 0.558, "r²SCAN": 0.408, "PBEsol": 0.35, "LDA": 0.292, "one-shot HSE06": 0.394, "HSE06": 0.39}], "agreement": {"margin": 0.02, "all methods": {"on_each_member's_sign": {"agree": 3, "disagree": 0}, "on_each_pair's_order": {"agree": 1, "disagree": 0, "too_close_to_tell": 2}}, "r²SCAN against r²SCAN+rVV10": {"on_each_member's_sign": {"agree": 3, "disagree": 0}, "on_each_pair's_order": {"agree": 3, "disagree": 0}, "mean_difference": -0.15, "mean_absolute_difference_as_percent_of_the_mean_size": 26.8, "mean_absolute_difference_in_changes_between_members_as_percent_of_their_mean_size": 18.4}, "PBEsol against r²SCAN+rVV10": {"on_each_member's_sign": {"agree": 3, "disagree": 0}, "on_each_pair's_order": {"agree": 3, "disagree": 0}, "mean_difference": -0.208, "mean_absolute_difference_as_percent_of_the_mean_size": 37.3, "mean_absolute_difference_in_changes_between_members_as_percent_of_their_mean_size": 32.9}, "LDA against r²SCAN+rVV10": {"on_each_member's_sign": {"agree": 3, "disagree": 0}, "on_each_pair's_order": {"agree": 1, "disagree": 0, "too_close_to_tell": 2}, "mean_difference": -0.267, "mean_absolute_difference_as_percent_of_the_mean_size": 47.7, "mean_absolute_difference_in_changes_between_members_as_percent_of_their_mean_size": 47.4}, "one-shot HSE06 against r²SCAN+rVV10": {"on_each_member's_sign": {"agree": 3, "disagree": 0}, "on_each_pair's_order": {"agree": 3, "disagree": 0}, "mean_difference": -0.164, "mean_absolute_difference_as_percent_of_the_mean_size": 29.4, "mean_absolute_difference_in_changes_between_members_as_percent_of_their_mean_size": 26.3}, "HSE06 against r²SCAN+rVV10": {"on_each_member's_sign": {"agree": 3, "disagree": 0}, "on_each_pair's_order": {"agree": 3, "disagree": 0}, "mean_difference": -0.168, "mean_absolute_difference_as_percent_of_the_mean_size": 30.1, "mean_absolute_difference_in_changes_between_members_as_percent_of_their_mean_size": 28.9}}}, {"quantity": "the film's energy over the compound's usual crystal, against free H2O at 0 K, in meV per cation", "methods_and_checks": ["Single points, in VASP unless another code is named, on r²SCAN+rVV10 structures that the learned potential PET-MAD searched, at 0 K with static nuclei. One-shot HSE06 is HSE06's energy and levels on r²SCAN+rVV10's orbitals, without self-consistency. r²SCAN+rVV10's adsorption energies of water, with no vibrations, against 10 heats measured on oxides' powders: 39% off on average (our mark is 25%), and 10 are too large in size; the changes between them are 59% off (mark 50%), and 26 of 33 go the right way. This missed our marks. r²SCAN+rVV10's adsorption energies of water and ammonia, with no vibrations, against 6 from thermal desorption off single faces of TiO2 and MgO: 24% off on average (our mark is 25%), and 5 are too large in size; the changes between them are 40% off (mark 50%), and 6 of 6 go the right way. This met our marks. r²SCAN+rVV10's surface energies with water, against 7 measured on powders: 62% off on average (our mark is 25%), and 0 are too large in size; the changes between them are 92% off (mark 50%), and 13 of 17 go the right way. This missed our marks. A search with twice the effort, from another seed, found a lower form, by over 0.02 J/m², in 3 of 34 films with an ending or moved ions that keep their phase. The largest gain was 0.09 J/m², or 8% of their mean surface energy. The records give the forms so found, but a film with no such start may have missed as much."], "members": [{"member": "HfO2", "note": "The bare film that its change counts from is only metastable, 0.06 J/m² over one that has left the phase, in r²SCAN+rVV10.", "r²SCAN+rVV10": 201.7, "r²SCAN": 177.3, "PBEsol": 158.7, "LDA": 130.5, "one-shot HSE06": 183.0, "HSE06": 182.2}, {"member": "ZrO2", "note": "The bare film that its change counts from is only metastable, 0.03 J/m² over one that has left the phase, in r²SCAN+rVV10.", "r²SCAN+rVV10": 174.4, "r²SCAN": 151.2, "PBEsol": 139.2, "LDA": 113.0, "one-shot HSE06": 160.7, "HSE06": 160.2}, {"member": "Hf0.5Zr0.5O2", "note": "The bare film that its change counts from is only metastable, 0.04 J/m² over one that has left the phase, in r²SCAN+rVV10.", "r²SCAN+rVV10": 186.8, "r²SCAN": 162.9, "PBEsol": 148.0, "LDA": 120.7, "one-shot HSE06": 170.7, "HSE06": 170.0}], "agreement": {"margin": 3.0, "all methods": {"on_each_member's_sign": {"agree": 3, "disagree": 0}, "on_each_pair's_order": {"agree": 3, "disagree": 0}}, "r²SCAN against r²SCAN+rVV10": {"on_each_member's_sign": {"agree": 3, "disagree": 0}, "on_each_pair's_order": {"agree": 3, "disagree": 0}, "mean_difference": -23.8, "mean_absolute_difference_as_percent_of_the_mean_size": 12.7, "mean_absolute_difference_in_changes_between_members_as_percent_of_their_mean_size": 4.4}, "PBEsol against r²SCAN+rVV10": {"on_each_member's_sign": {"agree": 3, "disagree": 0}, "on_each_pair's_order": {"agree": 3, "disagree": 0}, "mean_difference": -39.0, "mean_absolute_difference_as_percent_of_the_mean_size": 20.8, "mean_absolute_difference_in_changes_between_members_as_percent_of_their_mean_size": 28.6}, "LDA against r²SCAN+rVV10": {"on_each_member's_sign": {"agree": 3, "disagree": 0}, "on_each_pair's_order": {"agree": 3, "disagree": 0}, "mean_difference": -66.2, "mean_absolute_difference_as_percent_of_the_mean_size": 35.3, "mean_absolute_difference_in_changes_between_members_as_percent_of_their_mean_size": 35.9}, "one-shot HSE06 against r²SCAN+rVV10": {"on_each_member's_sign": {"agree": 3, "disagree": 0}, "on_each_pair's_order": {"agree": 3, "disagree": 0}, "mean_difference": -16.2, "mean_absolute_difference_as_percent_of_the_mean_size": 8.6, "mean_absolute_difference_in_changes_between_members_as_percent_of_their_mean_size": 18.3}, "HSE06 against r²SCAN+rVV10": {"on_each_member's_sign": {"agree": 3, "disagree": 0}, "on_each_pair's_order": {"agree": 3, "disagree": 0}, "mean_difference": -16.8, "mean_absolute_difference_as_percent_of_the_mean_size": 9.0, "mean_absolute_difference_in_changes_between_members_as_percent_of_their_mean_size": 19.4}}}, {"quantity": "the film's gap, in eV", "methods_and_checks": ["Single points, in VASP unless another code is named, on r²SCAN+rVV10 structures that the learned potential PET-MAD searched, at 0 K with static nuclei. One-shot HSE06 is HSE06's energy and levels on r²SCAN+rVV10's orbitals, without self-consistency. The crystals' ionisation energies in HSE06, one-shot or self-consistent, against 9 from photoemission on oxides and GaN: 7% off on average (our mark is 10%), and 3 are too large in size; the changes between them are 71% off (mark 50%), and 24 of 27 go the right way. This missed our marks. A search with twice the effort, from another seed, found a lower form, by over 0.02 J/m², in 3 of 34 films with an ending or moved ions that keep their phase. The largest gain was 0.09 J/m², or 8% of their mean surface energy. The records give the forms so found, but a film with no such start may have missed as much. With hydrogen on the faces, the levels depend on which of several nearly tied arrangements is lowest. In 33 of our first 94 watered films with several forms, those within 0.1 eV of each other differed by over 0.5 eV in the vacuum's step, and by up to 1.9 eV, or 30% of an ionisation energy. One-shot gaps are wider than self-consistent ones by 10% in TiO2, 32% in CeO2, and within 5% of them in our other compounds that had both."], "members": [{"member": "HfO2", "note": "The bare film that its change counts from is only metastable, 0.06 J/m² over one that has left the phase, in r²SCAN+rVV10.", "r²SCAN+rVV10": 4.89, "one-shot HSE06": 6.17, "HSE06": 6.05}, {"member": "ZrO2", "note": "The bare film that its change counts from is only metastable, 0.03 J/m² over one that has left the phase, in r²SCAN+rVV10.", "r²SCAN+rVV10": 4.45, "one-shot HSE06": 5.69, "HSE06": 5.58}, {"member": "Hf0.5Zr0.5O2", "note": "The bare film that its change counts from is only metastable, 0.04 J/m² over one that has left the phase, in r²SCAN+rVV10.", "r²SCAN+rVV10": 4.39, "one-shot HSE06": 5.64, "HSE06": 5.53}], "agreement": {"margin": 0.05, "all methods": {"on_each_member's_sign": {"agree": 3, "disagree": 0}, "on_each_pair's_order": {"agree": 2, "disagree": 0, "too_close_to_tell": 1}}, "one-shot HSE06 against r²SCAN+rVV10": {"on_each_member's_sign": {"agree": 3, "disagree": 0}, "on_each_pair's_order": {"agree": 2, "disagree": 0, "too_close_to_tell": 1}, "mean_difference": 1.26, "mean_absolute_difference_as_percent_of_the_mean_size": 27.5, "mean_absolute_difference_in_changes_between_members_as_percent_of_their_mean_size": 8.0}, "HSE06 against r²SCAN+rVV10": {"on_each_member's_sign": {"agree": 3, "disagree": 0}, "on_each_pair's_order": {"agree": 2, "disagree": 0, "too_close_to_tell": 1}, "mean_difference": 1.14, "mean_absolute_difference_as_percent_of_the_mean_size": 25.0, "mean_absolute_difference_in_changes_between_members_as_percent_of_their_mean_size": 6.0}}}, {"quantity": "the crystal's ionisation energy through the film's faces, as their mean, in eV", "methods_and_checks": ["Single points, in VASP unless another code is named, on r²SCAN+rVV10 structures that the learned potential PET-MAD searched, at 0 K with static nuclei. One-shot HSE06 is HSE06's energy and levels on r²SCAN+rVV10's orbitals, without self-consistency. The crystals' ionisation energies in HSE06, one-shot or self-consistent, against 9 from photoemission on oxides and GaN: 7% off on average (our mark is 10%), and 3 are too large in size; the changes between them are 71% off (mark 50%), and 24 of 27 go the right way. This missed our marks. A search with twice the effort, from another seed, found a lower form, by over 0.02 J/m², in 3 of 34 films with an ending or moved ions that keep their phase. The largest gain was 0.09 J/m², or 8% of their mean surface energy. The records give the forms so found, but a film with no such start may have missed as much. With hydrogen on the faces, the levels depend on which of several nearly tied arrangements is lowest. In 33 of our first 94 watered films with several forms, those within 0.1 eV of each other differed by over 0.5 eV in the vacuum's step, and by up to 1.9 eV, or 30% of an ionisation energy. One-shot gaps are wider than self-consistent ones by 10% in TiO2, 32% in CeO2, and within 5% of them in our other compounds that had both."], "members": [{"member": "HfO2", "note": "The bare film that its change counts from is only metastable, 0.06 J/m² over one that has left the phase, in r²SCAN+rVV10.", "r²SCAN+rVV10": 7.23, "one-shot HSE06": 7.98, "HSE06": 7.98}, {"member": "ZrO2", "note": "The bare film that its change counts from is only metastable, 0.03 J/m² over one that has left the phase, in r²SCAN+rVV10.", "r²SCAN+rVV10": 7.17, "one-shot HSE06": 7.92, "HSE06": 7.94}, {"member": "Hf0.5Zr0.5O2", "note": "The bare film that its change counts from is only metastable, 0.04 J/m² over one that has left the phase, in r²SCAN+rVV10.", "r²SCAN+rVV10": 7.19, "one-shot HSE06": 7.94, "HSE06": 7.94}], "agreement": {"margin": 0.05, "all methods": {"on_each_member's_sign": {"agree": 3, "disagree": 0}, "on_each_pair's_order": {"agree": 0, "disagree": 0, "too_close_to_tell": 3}}, "one-shot HSE06 against r²SCAN+rVV10": {"on_each_member's_sign": {"agree": 3, "disagree": 0}, "on_each_pair's_order": {"agree": 1, "disagree": 0, "too_close_to_tell": 2}, "mean_difference": 0.75, "mean_absolute_difference_as_percent_of_the_mean_size": 10.4, "mean_absolute_difference_in_changes_between_members_as_percent_of_their_mean_size": null}, "HSE06 against r²SCAN+rVV10": {"on_each_member's_sign": {"agree": 3, "disagree": 0}, "on_each_pair's_order": {"agree": 0, "disagree": 0, "too_close_to_tell": 3}, "mean_difference": 0.757, "mean_absolute_difference_as_percent_of_the_mean_size": 10.5, "mean_absolute_difference_in_changes_between_members_as_percent_of_their_mean_size": null}}}, {"quantity": "the energy of the change from the bare film, against free H2O at 0 K, in eV for each (H2O taken up)", "methods_and_checks": ["Single points, in VASP unless another code is named, on r²SCAN+rVV10 structures that the learned potential PET-MAD searched, at 0 K with static nuclei. One-shot HSE06 is HSE06's energy and levels on r²SCAN+rVV10's orbitals, without self-consistency. r²SCAN+rVV10's adsorption energies of water, with no vibrations, against 10 heats measured on oxides' powders: 39% off on average (our mark is 25%), and 10 are too large in size; the changes between them are 59% off (mark 50%), and 26 of 33 go the right way. This missed our marks. r²SCAN+rVV10's adsorption energies of water and ammonia, with no vibrations, against 6 from thermal desorption off single faces of TiO2 and MgO: 24% off on average (our mark is 25%), and 5 are too large in size; the changes between them are 40% off (mark 50%), and 6 of 6 go the right way. This met our marks. r²SCAN+rVV10's surface energies with water, against 7 measured on powders: 62% off on average (our mark is 25%), and 0 are too large in size; the changes between them are 92% off (mark 50%), and 13 of 17 go the right way. This missed our marks. A search with twice the effort, from another seed, found a lower form, by over 0.02 J/m², in 3 of 34 films with an ending or moved ions that keep their phase. The largest gain was 0.09 J/m², or 8% of their mean surface energy. The records give the forms so found, but a film with no such start may have missed as much."], "members": [{"member": "HfO2", "note": "The bare film that its change counts from is only metastable, 0.06 J/m² over one that has left the phase, in r²SCAN+rVV10.", "r²SCAN+rVV10": -2.191, "r²SCAN": -1.99, "PBEsol": -1.983, "LDA": -2.524, "one-shot HSE06": -1.748, "HSE06": -1.746}, {"member": "ZrO2", "note": "The bare film that its change counts from is only metastable, 0.03 J/m² over one that has left the phase, in r²SCAN+rVV10.", "r²SCAN+rVV10": -1.999, "r²SCAN": -1.81, "PBEsol": -1.818, "LDA": -2.353, "one-shot HSE06": -1.615, "HSE06": -1.621}, {"member": "Hf0.5Zr0.5O2", "note": "The bare film that its change counts from is only metastable, 0.04 J/m² over one that has left the phase, in r²SCAN+rVV10.", "r²SCAN+rVV10": -2.094, "r²SCAN": -1.9, "PBEsol": -1.901, "LDA": -2.436, "one-shot HSE06": -1.683, "HSE06": -1.685}], "agreement": {"margin": 0.03, "all methods": {"on_each_member's_sign": {"agree": 3, "disagree": 0}, "on_each_pair's_order": {"agree": 3, "disagree": 0}}, "r²SCAN against r²SCAN+rVV10": {"on_each_member's_sign": {"agree": 3, "disagree": 0}, "on_each_pair's_order": {"agree": 3, "disagree": 0}, "mean_difference": 0.195, "mean_absolute_difference_as_percent_of_the_mean_size": 9.3, "mean_absolute_difference_in_changes_between_members_as_percent_of_their_mean_size": 6.2}, "PBEsol against r²SCAN+rVV10": {"on_each_member's_sign": {"agree": 3, "disagree": 0}, "on_each_pair's_order": {"agree": 3, "disagree": 0}, "mean_difference": 0.194, "mean_absolute_difference_as_percent_of_the_mean_size": 9.3, "mean_absolute_difference_in_changes_between_members_as_percent_of_their_mean_size": 14.1}, "LDA against r²SCAN+rVV10": {"on_each_member's_sign": {"agree": 3, "disagree": 0}, "on_each_pair's_order": {"agree": 3, "disagree": 0}, "mean_difference": -0.343, "mean_absolute_difference_as_percent_of_the_mean_size": 16.4, "mean_absolute_difference_in_changes_between_members_as_percent_of_their_mean_size": 10.9}, "one-shot HSE06 against r²SCAN+rVV10": {"on_each_member's_sign": {"agree": 3, "disagree": 0}, "on_each_pair's_order": {"agree": 3, "disagree": 0}, "mean_difference": 0.413, "mean_absolute_difference_as_percent_of_the_mean_size": 19.7, "mean_absolute_difference_in_changes_between_members_as_percent_of_their_mean_size": 30.7}, "HSE06 against r²SCAN+rVV10": {"on_each_member's_sign": {"agree": 3, "disagree": 0}, "on_each_pair's_order": {"agree": 3, "disagree": 0}, "mean_difference": 0.411, "mean_absolute_difference_as_percent_of_the_mean_size": 19.6, "mean_absolute_difference_in_changes_between_members_as_percent_of_their_mean_size": 34.9}}}, {"quantity": "the mean surface stress, in N/m", "methods_and_checks": ["Single points, in VASP unless another code is named, on r²SCAN+rVV10 structures that the learned potential PET-MAD searched, at 0 K with static nuclei. One-shot HSE06 is HSE06's energy and levels on r²SCAN+rVV10's orbitals, without self-consistency. It hasn't been checked against measurements. A search with twice the effort, from another seed, found a lower form, by over 0.02 J/m², in 3 of 34 films with an ending or moved ions that keep their phase. The largest gain was 0.09 J/m², or 8% of their mean surface energy. The records give the forms so found, but a film with no such start may have missed as much."], "members": [{"member": "HfO2", "note": "The bare film that its change counts from is only metastable, 0.06 J/m² over one that has left the phase, in r²SCAN+rVV10.", "r²SCAN+rVV10": -0.81}, {"member": "ZrO2", "note": "The bare film that its change counts from is only metastable, 0.03 J/m² over one that has left the phase, in r²SCAN+rVV10.", "r²SCAN+rVV10": -0.87}, {"member": "Hf0.5Zr0.5O2", "note": "The bare film that its change counts from is only metastable, 0.04 J/m² over one that has left the phase, in r²SCAN+rVV10.", "r²SCAN+rVV10": -0.83}]}, {"quantity": "the polar shift in the film's middle, as a percentage of the crystal's", "methods_and_checks": ["Single points, in VASP unless another code is named, on r²SCAN+rVV10 structures that the learned potential PET-MAD searched, at 0 K with static nuclei. One-shot HSE06 is HSE06's energy and levels on r²SCAN+rVV10's orbitals, without self-consistency. It hasn't been checked against measurements. A search with twice the effort, from another seed, found a lower form, by over 0.02 J/m², in 3 of 34 films with an ending or moved ions that keep their phase. The largest gain was 0.09 J/m², or 8% of their mean surface energy. The records give the forms so found, but a film with no such start may have missed as much. With hydrogen on the faces, the levels depend on which of several nearly tied arrangements is lowest. In 33 of our first 94 watered films with several forms, those within 0.1 eV of each other differed by over 0.5 eV in the vacuum's step, and by up to 1.9 eV, or 30% of an ionisation energy."], "members": [{"member": "HfO2", "note": "The bare film that its change counts from is only metastable, 0.06 J/m² over one that has left the phase, in r²SCAN+rVV10.", "r²SCAN+rVV10": 97.0}, {"member": "ZrO2", "note": "The bare film that its change counts from is only metastable, 0.03 J/m² over one that has left the phase, in r²SCAN+rVV10.", "r²SCAN+rVV10": 96.0}, {"member": "Hf0.5Zr0.5O2", "note": "The bare film that its change counts from is only metastable, 0.04 J/m² over one that has left the phase, in r²SCAN+rVV10.", "r²SCAN+rVV10": 97.0}]}]}